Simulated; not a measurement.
{"formula": "Na3Cd2IrO6", "space_group": "C2/m", "property": "optical response and colour of a metal", "method": {"name": "r²SCAN", "program": "dft", "known_error": "In our tests on 21 metals, its reflectance near 633 nm missed the measured one by 4 percentage points in the median, but by 19 to 28 in copper, TiN and AuAl₂, and in an earlier test by 38 in VN."}, "notes": ["The spectrum is that of independent particles, without local fields or spin–orbit coupling. The free electrons' damping isn't calculated, but taken as 0.1 eV. The transitions between bands are smeared by 0.1 eV, and their lifetimes, which would smooth peaks and dips, are left out.", "A reflectance is a flat surface's at normal incidence, and the colour is that of its mirror reflection in daylight. They and ε are means over polarisations. The film is free-standing and has that mean ε, and the sunlight is AM1.5G. The sphere is far smaller than the wavelength, and a value for a range is a mean over photon energy.", "These are the figures of the magnetic order that is given, and can change much with that order. The plasma energy and colour can be far off if the moments are false.", "The remaining notes are on the crystal's structure and ground state.", "Without a U, r²SCAN can turn an insulating oxide or halide with moments into a metal.", "The magnetic orders were compared without spin–orbit coupling, which is strong on Ir, and can change which is lowest.", "r²SCAN can give a metal moments that are too large, or that the real one lacks, and can choose the wrong order."], "caution": "Some of these results are doubtful; see the notes after them.", "structure": {"cell": {"a": 5.685, "b": 9.835, "c": 5.648, "beta": 110.46}, "sites": [["Na", "2a", 0, 0, 0], ["Na", "4g", 0, 0.3322, 0], ["Cd", "4h", 0, 0.1685, 0.5], ["Ir", "2d", 0, 0.5, 0.5], ["O", "4i", 0.2833, 0, 0.7046], ["O", "8j", 0.2168, 0.3535, 0.7172]], "relaxed_in": "r²SCAN", "starting_structure": "a measured one from the Crystallography Open Database"}, "values": {"unscreened_plasma_energy_of_free_electrons_eV": null, "polarisation_of_plasmon_and_onset": "none, as they are those of the mean ε", "lowest_plasmon_eV": null, "interband_onset_eV": null, "reflectance_percent": {"450 nm": 14, "550 nm": 15, "633 nm": 13, "650 nm": 13}, "permittivity_at_633_nm": {"ε1": 4.2, "ε2": 1.3}, "interband_ε2": {"0.5 eV": 21, "0.75 eV": 3.6, "1 eV": 0.55, "1.25 eV": 1.4, "1.5 eV": 1.4, "2 eV": 1.3, "3 eV": 1.8, "5 eV": 2.5}, "colour_CIELAB": {"L*": 46, "a*": -7, "b*": 2, "C*": 7}, "sunlight_absorbed_by_an_opaque_piece_percent": 79, "daylight_through_a_10_nm_film_percent": 81, "width_of_hyperbolic_range_eV": 0.64, "absorption_of_a_small_sphere_in_water_um2_per_um3": {"400 to 700 nm": 7.6, "700 to 1350 nm": 8.8}, "mean_interband_ε2_from_800_to_2500_nm": 4.0}, "ground_state": {"method": "r²SCAN", "program": "dft", "energy_above_hull_meV_per_atom": 17, "magnetic_order": "antiferromagnetic"}, "notes_on_the_results": {"notes": ["In this method it is a semimetal, whose few free carriers depend on how the Fermi level is smeared. Their plasma energy comes out under 0.1 eV, which is too rough to count as a value, and the plasmon gets none either.", "Up to 8 eV, the mean ε₂ of the transitions between bands has local peaks of 1.6 at 1.4 eV, 2.4 at 2.6 eV and 6.8 at 6.2 eV. It is already over 1 at 0.3 eV, the lowest energy that is looked at, so no onset is given. But it falls under 1 higher up. Counting only energies below 5 eV, it stays there longest from 0.94 eV, and that stretch ends at 1.15 eV.", "At 633 nm, depending on the polarisation, the reflectance runs from 10 to 18%, a contrast of 8 points.", "Between 0.5 and 5 eV, a small sphere of it in water absorbs with its most prominent peak at 0.96 eV, where its cross-section for each volume is 77 μm² per μm³ and ε is −3.6 + 0.49i for the polarisation that absorbs most. The sphere's plasmon needs ε₁ near −3.5 and a small ε₂.", "From 0.52 eV to 1.16 eV the crystal is hyperbolic: ε₁ is negative for one polarisation and positive for another, and in both larger in size than ε₂. The loss matters least at 1.00 eV, where ε is −2.7 + 0.37i along b and 5.1 + 0.64i nearly perpendicular to the ab plane. Its lower end is set by the positive ε₁, and just beyond it ε is 6.0 + 19i at 22° from c. Its upper end is set by the negative ε₁, and just beyond it ε is −0.20 + 0.29i along b.", "The remaining notes are on the crystal's structure and ground state.", "Spin–orbit coupling takes the ground state's density of states at the Fermi level from 0.08 to 0.14 per eV per atom.", "By the formula's charges, its Ir has four 5d electrons, and in an octahedron spin–orbit coupling usually leaves such an ion with no moment (J = 0). So the real crystal may well have no moments on Ir, and no order of them. In our tests K₂OsBr₆ and Ba₂YIrO₆ kept their moments even with the coupling, though both are really non-magnetic (Warzanowski et al., doi:10.1103/PhysRevB.108.125120, 2023; and Hammerath et al., arXiv:1707.06027, 2017)."]}, "run_times": {"this_property": ["r²SCAN single point with independent-particle optics (24 atoms, 400 k-points, 105 empty bands, spin-polarised): 4.3 h on 16 vCPUs (AMD EPYC)."]}}